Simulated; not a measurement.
{"formula": "BaNdFe2O5", "space_group": "Pmma", "property": "altermagnetism and spin splitting", "method": {"name": "r²SCAN+U (U = 2.5 eV on Fe)", "program": "our DFT code", "known_error": "Its classing of a given order agreed with a second analysis for all 137 antiferromagnets in our tests, so it is as sure as the calculated order and structure."}, "notes": ["The class leaves out the moments of the 4f electrons that are held in the core, and so holds only while those have no order of their own.", "The remaining notes are on the crystal's structure and ground state.", "A measured crystal that otherwise matches it is reported with a distortion to a lower symmetry, which the calculated one lacks.", "Nd is calculated as trivalent, with its 4f electrons held in the core, so their moment and levels are left out. Its PAW file is pslibrary's, regenerated with an added f projector that was set by agreement with VASP.", "In our tests on oxides, the gap in r²SCAN with a U missed measured ones by 0.5 eV on average, and was about as often too wide as too narrow.", "r²SCAN+U can choose the wrong magnetic order, or give one to a crystal that really has none."], "caution": "The crystal's structure or ground state is in some doubt; see the notes after the results.", "structure": {"cell": {"a": 8.189, "b": 3.89, "c": 7.67}, "sites": [["Ba", "2a", 0, 0, 0], ["Nd", "2c", 0, 0, 0.5], ["Fe", "2f", 0.25, 0.5, 0.2489], ["Fe", "2f", 0.25, 0.5, 0.7366], ["O", "2e", 0.25, 0, 0.3072], ["O", "2e", 0.25, 0, 0.6866], ["O", "2f", 0.25, 0.5, 0.004], ["O", "4j", 0.0137, 0.5, 0.3021]], "relaxed_in": "r²SCAN+U (U = 2.5 eV on Fe)", "starting_structure": "a measured one from the Crystallography Open Database"}, "values": {"is_altermagnet_without_4f_moments": false, "largest_spin_moment_within_a_sphere_without_4f_moments_μB": 3.72, "best_other_order_less_best_altermagnet_meV_per_magnetic_atom": -96}, "ground_state": {"method": "r²SCAN+U", "program": "our DFT code", "energy_above_hull_meV_per_atom": 2, "magnetic_order_without_4f_moments": "antiferromagnetic"}, "notes_on_the_results": {"notes": ["In the calculated order, spins are opposed in all of the Fe1–Fe2 pairs at 3.74 Å and in all of the Fe1–Fe1 pairs at 3.89 Å. An element's sites are numbered as they come in the structure. The real crystal's pattern can be another.", "It isn't an altermagnet, since a translation takes one spin's atoms to the other's, which makes the two spins' bands the same at every k-point. Of the orders that were searched, the best altermagnet lies 96 meV per Fe higher. That compares the best order of each sort on the structure and k-points of the search's rougher runs, and so leaves out what each gains by relaxing.", "The remaining notes are on the crystal's structure and ground state.", "The crystal's relaxation began in space group Pmc2_1 with 18 atoms in the primitive cell, and ended within 0.03 Å of the higher symmetry of space group Pmma.", "The lowest calculated mixture of competing phases rests on the fitted energy of Fe, with which that metal's compounds are usually off by 0.1 eV for each of its atoms, and seldom by over 0.3. Alloys and other metal-rich compounds of Fe are left out in r²SCAN+U, and one of them might lower the mixture."]}}